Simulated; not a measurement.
{"step": "CCHCHCCHC* → CCHCHC* + CHC*", "face": "Ni(111)", "about": "Part of a network of reactions for the thermal atomic layer deposition of Ni on itself. The slab was cut from the crystal at rev-vdW-DF2's lattice (a = 3.497 Å), and is 6.1 Å thick, with its lowest 50% of atoms held. It's a magnet in rev-vdW-DF2, with up to 0.7 μB on an atom, and the learned potentials that proposed its structures take no spin. In rev-vdW-DF2's tests of this slab with Cl, CO and an adatom, a finer k-mesh than the energies' moved an energy of adsorption by up to 0.01 eV (0.8%), a wider cell (where the site was the same) by 0.007 eV (0.4%), and more held layers by 0.01 eV (0.6%), where the percentages are of those energies' mean size. r²SCAN+rVV10 makes the clean slab a stronger magnet than rev-vdW-DF2 does (0.81 μB an atom against 0.65), and can stand apart on it: counted from CH₄ and H₂, it puts a C atom 0.48 eV higher, against at most 0.13 on the pure metals without spin.", "method": "Plane-wave PAW DFT in our DFT code. rev-vdW-DF2 made the structures and vibrations, from starts that learned potentials proposed, and r²SCAN+rVV10, optB88-vdW and RPBE are single points on those structures. optB88-vdW is close kin to rev-vdW-DF2, so their agreement shows little, and RPBE has no dispersion, so it binds large fragments too weakly. A star marks what is adsorbed. Each fragment is alone in its cell on a clean face, where a film that grows is crowded and rough. Energies are electronic, with no zero-point energy unless they say so. The slab is Ni64, with its lowest 32 atoms held, in a cell of 0.85 nm² by 22.5 Å, with a dipole correction. Its k-mesh is 2×2 shifted for structures and 3×3 shifted for energies, which are extrapolated from a Gaussian smearing of 0.2 eV. Each energy had a search for lower electronic states. rev-vdW-DF2's also tested for a magnet, and the other methods have spin only where it found one. Wavenumbers are with the slab held still, so by the reduced mass the stretch of a bond to one of its atoms is too low, by up to about half where that atom is much the lighter. Reactants and products are each at their lowest found, and apart, from runs that aren't among those timed here. Atoms count as bonded within 1.22 times the sum of their covalent radii plus 0.1 Å, and hollows of different stacking aren't told apart.", "search": "The learned potential PET-MAD began 18 scans and 40 guesses with the bonds half made, and refined the lowest, which it also tried at 24 other places. Another learned potential climbed from 32 copies of the lowest tops. DFT tried 3 of the lowest paths, and a lower one may exist. Moves between sites and conformers are taken to be faster than the step. One calculator jumped between all these structures, which is the likely cause of any warning on its trajectory's energy.", "known_errors": ["Against 15 barriers of small molecules on Ru, Rh, Ir and NiAl, derived from measurements (three are those of functionals that match molecular beams, one of them RPBE), the mean absolute error was 0.41 eV (46% of the mean size) in rev-vdW-DF2, 0.50 (55%) in r²SCAN+rVV10, 0.35 (39%) in optB88-vdW and 0.16 (18%) in RPBE. On average rev-vdW-DF2 put the 7 from the gas 0.56 eV (77%) too low, the 5 splittings on the surface 0.29 eV (31%) too low and the 3 recombinations 0.28 eV (22%) too high. In rev-vdW-DF2, 29 differences between them of over 0.2 eV (0.87 on average) were 58% off, and 86% had the right sign. So rev-vdW-DF2 missed our pass mark (0.2 eV and 25%, with differences under 50% off and 85% right in sign). RPBE met it. Trends between faces are barely tested. No measured case had a halogen, a precursor or a large ligand, or was on Mo or a silicide.", "A random 162 steps were searched again on PET-MAD alone, about three times as hard and from another seed. In rev-vdW-DF2 its top was over 0.1 eV lower (about 14% of a typical barrier) in 24, and that much higher in 11. Only 10 of the lower ones were converged saddles that lead to the products, and those were at most 0.5 eV lower.", "As a test of the program alone, VASP made r²SCAN+rVV10 single points on the same structures for 1099 steps of smaller fragments without spin. Its barriers differed from our DFT code's by a mean 0.004 eV (0.6% of their mean size), and by at most 0.03."], "outcome": "The top is a saddle that was converged on DFT's forces, with a negative curvature along its mode. DFT relaxations from its two sides gave the structures before and after it. Those could stop at 0.05 eV/Å, so either may be a shelf and no true minimum.", "top_above_the_reactants_eV": {"rev-vdW-DF2": 1.12, "r²SCAN+rVV10": 1.06, "optB88-vdW": 1.21, "RPBE": 1.22, "range": "0.16 eV, 14% of their mean size (0.15 eV without RPBE)"}, "reaction_energy_eV": {"rev-vdW-DF2": 0.17, "r²SCAN+rVV10": 0.06, "optB88-vdW": 0.3, "RPBE": 0.37, "range": "0.31 eV, 138% of their mean size (0.24 eV without RPBE)", "signs": "agree"}, "rates": {"about": "By transition-state theory, at kT/h over the highest in free energy of the top and the two sides, with no tunnelling, diffusion or count of equivalent paths. Where two fragments meet, a constant is per site, and is to be multiplied by both coverages. The adsorbate's atoms vibrate harmonically on a rigid slab, with imaginary modes and those under 50 cm⁻¹ raised to that, which understates the entropy of what is loosely bound.", "°C": [200, 300, 400], "forward": {"rev-vdW-DF2_zero_point_change_to_the_top_eV": -0.1, "rev-vdW-DF2_prefactor_over_the_top_at_300_°C_per_s": "8.8e+12", "log10_rate_constant_per_s": {"rev-vdW-DF2": [2.0, 4.0, 5.4], "r²SCAN+rVV10": [2.7, 4.5, 5.8], "optB88-vdW": [1.1, 3.2, 4.7], "RPBE": [1.0, 3.1, 4.6], "range": [1.7, 1.4, 1.2], "range_without_RPBE": [1.6, 1.3, 1.1]}}, "backward": {"rev-vdW-DF2_zero_point_change_to_the_top_eV": -0.02, "rev-vdW-DF2_prefactor_over_the_top_at_300_°C_per_s": "1.1e+13", "log10_rate_constant_per_s": {"rev-vdW-DF2": [3.1, 4.9, 6.1], "r²SCAN+rVV10": [2.6, 4.4, 5.7], "optB88-vdW": [3.5, 5.2, 6.4], "RPBE": [4.2, 5.8, 6.9], "range": [1.6, 1.4, 1.2], "range_without_RPBE": [0.9, 0.8, 0.7]}}}, "in_rev-vdW-DF2": {"apart": {"CCHCHCCHC*": "C to 3 Ni (×2); C to 1 Ni; C to 2 Ni", "CHC*": "C to 3 Ni (×2)", "CCHCHC*": "C to 3 Ni (×2); C to 1 Ni (×2)"}, "along_the_path": {"before": {"eV_against_the_top_on_the_structures_mesh": -0.72, "parting_C2–C4_Å": 1.45, "bonded": "C to 3 Ni (×2); C to 1 Ni; C to 2 Ni"}, "top": {"eV_against_the_top_on_the_structures_mesh": 0.0, "parting_C2–C4_Å": 2.1, "bonded": "C to 3 Ni (×4)"}, "after": {"eV_against_the_top_on_the_structures_mesh": -0.02, "parting_C2–C4_Å": 2.39, "bonded": "C to 3 Ni (×4)"}}, "at_the_top": {"bonds_to_the_slab_Å": {"C1–Ni(s)": [1.8, 1.92, 1.94], "C2–Ni(s)": [2.0, 2.15, 2.26], "C4–Ni(s)": [1.87, 1.89, 1.98], "C9–Ni(s)": [1.85, 1.86, 1.91]}, "own_bonds_Å": {"C1–C2": 1.37, "C2–H3": 1.09, "C4–C5": 1.42, "C5–H6": 1.09, "C5–C7": 1.39, "C7–H8": 1.09, "C7–C9": 1.42}, "bader_charge_e": -1.31, "bader_charges_e": {"C1": -0.44, "C2": -0.25, "H3": 0.1, "C4": -0.4, "C5": 0.0, "H6": 0.04, "C7": -0.0, "H8": 0.06, "C9": -0.43}, "work_function_eV": {"clean": 5.33, "with_it": 4.52}, "d_band_centre_of_the_bonded_atoms_when_clean_eV": -1.46, "moment_of_the_cell_μB": {"clean": 41.45, "with_it": 38.09}, "largest_move_of_a_slab_atom_Å": 0.24, "wavenumbers_cm-1": "88i 125 231 255 282 355 368 397 415 441 474 478 494 677 726 760 844 925 1066 1104 1134 1310 1333 1364 3047 3060 3065", "structure_Å": "C1 0.00 0.00 1.22; C2 -1.00 0.84 1.64; H3 -1.19 1.26 2.63; C4 -2.84 -0.11 1.35; C5 -3.38 -0.45 2.62; H6 -2.92 -0.16 3.56; C7 -4.57 -1.17 2.56; H8 -5.12 -1.48 3.46; C9 -5.02 -1.48 1.25; Ni(s) -1.41 -0.86 0.20; Ni(s) 1.17 -0.80 0.11; Ni(s) -0.03 1.49 0.01; Ni(s) -2.53 1.37 0.23; Ni(s) -3.83 -0.81 -0.08; Ni(s) -5.04 -2.94 0.11; Ni(s) -6.30 -0.80 0.09"}}, "run_times": ["a search for a fragment's poses with the learned potential PET-MAD (73 atoms): 464 s on 16 vCPUs (Intel Xeon).", "a search for a step's saddles with the learned potential PET-MAD (73 atoms): 1,114 s on 16 vCPUs (AMD EPYC).", "rev-vdW-DF2 search for a saddle and its ends in our DFT code, with the learned potential PET-MAD choosing the steps (73 atoms): 3,065 s on 16 vCPUs (Intel Xeon).", "rev-vdW-DF2 relaxation of a slab in our DFT code (64 atoms): 78 s on 16 vCPUs (AMD EPYC).", "rev-vdW-DF2 single point on a slab in our DFT code, with a search for lower electronic states, 3 runs (64 to 73 atoms): 145 to 232 s each on 16 vCPUs (AMD EPYC, Intel Xeon).", "r²SCAN+rVV10 single point on a slab in our DFT code, with a search for lower electronic states, 2 runs (64 to 73 atoms): 550 to 696 s each on 16 vCPUs (Intel Xeon).", "optB88-vdW single point on a slab in our DFT code, with a search for lower electronic states, 2 runs (64 to 73 atoms): 158 to 1,074 s each on 16 vCPUs (AMD EPYC, Intel Xeon).", "RPBE single point on a slab in our DFT code, with a search for lower electronic states, 2 runs (64 to 73 atoms): 124 to 316 s each on 16 vCPUs (Intel Xeon).", "searches for saddles and their ends with a learned potential, and not DFT (73 atoms): 17 s on one shared H100.", "rev-vdW-DF2 force constants of an adsorbate by finite differences in our DFT code, 2 runs (73 atoms): 808 to 1,326 s each on 16 vCPUs (AMD EPYC, Intel Xeon)."]}